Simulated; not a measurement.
{"formula": "HgCdTe2", "space_group": "I-42d", "property": "Seebeck coefficient against doping and temperature", "of": {"carriers": "electrons"}, "method": {"name": "Boltzmann equation at a constant relaxation time, on HSE06's bands with spin–orbit coupling, as our own script fitted them to its levels and r²SCAN's", "program": "The DFT code and BoltzTraP2 26.3.1", "known_error": "In our tests on five undoped semimetals at 300 K, it had the wrong sign in two, and missed the measured coefficients by 8 to 79 μV/K, while it gave another, Fe₂VAl, a false gap of about 1 eV. In later tests with the DFT code on ScAs and WSi₂, whose bands overlap by over 1 eV, it had the right signs, and missed their small coefficients by up to 7 μV/K. In our tests on 16 doped crystals with gaps under 1 eV in r²SCAN, it missed 66 measured coefficients by 20 μV/K in the median, and nine in ten by under 70."}, "notes": ["BoltzTraP2 interpolated the bands from 133 k-points that symmetry leaves distinct, and misses further points near the edges by about 1 meV.", "The undoped values hang on the gap, and the coefficient above all on the assumption that electrons and holes have the same relaxation time. At 300 and 600 K they hold only for a perfect crystal, since a real one's defects can outnumber so few carriers. At 300 K the coefficient can be tens of μV/K off, since the sums count no state over 18 kT from the Fermi level.", "Each mass is that of one parabolic band with as many electrons and the same conductivity or Seebeck coefficient. Those are of the electrons alone, and count the undoped crystal's own among them.", "The values without an axis are for grains of all orientations side by side.", "While one sign of carrier conducts, the coefficient depends on how the relaxation time changes with energy, and not on its length. The second set of values has scattering in proportion to the density of states, which in doped crystals missed measurements by more, nearly always falling short, and sometimes had the wrong sign.", "The highest power factor is sought among the dopings of 10¹⁷ to 10²¹ per cm³ that give the coefficient the carriers' own sign, and leave the Fermi level within 0.5 eV of the gap.", "Doping only moves the Fermi level in the static crystal's bands, which is crude at 10²¹ per cm³. Phonon drag and polarons are left out, and whether the crystal can be so doped or so heated isn't calculated.", "The remaining notes are on the crystal's structure and ground state.", "The ground state's two gaps alone don't show whether spin–orbit coupling has inverted the bands.", "With spin–orbit coupling a gap in r²SCAN+rVV10 is usually too narrow, unless the bands are inverted, so it needn't be nearer the real one than the gap without."], "caution": "Some of these results are doubtful; see the notes after them.", "structure": {"cell": {"a": 6.517, "c": 13.057}, "sites": [["Hg", "4a", 0, 0, 0], ["Cd", "4b", 0, 0, 0.5], ["Te", "8d", 0.251, 0.25, 0.125]], "relaxed_in": "r²SCAN+rVV10", "starting_structure": "a calculated one from the Open Quantum Materials Database"}, "values": {"net_doping_per_cm3": [1e+18, 1e+19, 1e+20, 1e+21], "seebeck_coefficient_microvolt_per_K": {"300 K": [-130, -42, null, null], "600 K": [-215, -84, null, null], "900 K": [-236, -123, null, null]}, "seebeck_coefficient_with_scattering_by_density_of_states_microvolt_per_K": {"300 K": [-77, -9, null, null], "600 K": [-146, -25, null, null], "900 K": [-182, -48, null, null]}, "seebeck_coefficient_by_axis_microvolt_per_K": {"a": {"300 K": [-130, -42, null, null], "600 K": [-215, -84, null, null], "900 K": [-236, -123, null, null]}, "c": {"300 K": [-130, -42, null, null], "600 K": [-215, -84, null, null], "900 K": [-235, -123, null, null]}}, "conductivity_over_relaxation_time_1e18_per_ohm_m_s": {"300 K": [0.47, 3.1, null, null], "600 K": [0.41, 3.0, null, null], "900 K": [0.43, 2.8, null, null]}, "conductivity_over_relaxation_time_by_axis_1e18_per_ohm_m_s": {"a": {"300 K": [0.47, 3.1, null, null], "600 K": [0.41, 3.0, null, null], "900 K": [0.43, 2.8, null, null]}, "c": {"300 K": [0.47, 3.1, null, null], "600 K": [0.41, 3.0, null, null], "900 K": [0.43, 2.8, null, null]}}, "undoped_seebeck_coefficient_microvolt_per_K": {"300 K": -630, "600 K": -306, "900 K": -200}, "undoped_seebeck_coefficient_with_scattering_by_density_of_states_microvolt_per_K": {"300 K": -775, "600 K": -375, "900 K": -245}, "undoped_seebeck_coefficient_by_axis_microvolt_per_K": {"a": {"300 K": -630, "600 K": -306, "900 K": -200}, "c": {"300 K": -629, "600 K": -305, "900 K": -199}}, "undoped_conductivity_over_relaxation_time_1e18_per_ohm_m_s": {"300 K": 0.0001, "600 K": 0.028, "900 K": 0.22}, "undoped_conductivity_over_relaxation_time_by_axis_1e18_per_ohm_m_s": {"a": {"300 K": 0.0001, "600 K": 0.028, "900 K": 0.22}, "c": {"300 K": 0.0001, "600 K": 0.028, "900 K": 0.22}}, "undoped_carriers_of_each_sign_per_cm3": {"300 K": 170000000000000.0, "600 K": 5.7e+16, "900 K": 5.4e+17}, "fermi_level_above_the_conduction_band_bottom_eV": {"300 K": [0.06, 0.25, null, null], "600 K": [0.02, 0.24, null, null], "900 K": [-0.02, 0.21, null, null]}, "conductivity_mass_in_electron_masses": {"300 K": [0.06, 0.09, null, null], "600 K": [0.069, 0.095, null, null], "900 K": [0.081, 0.1, null, null]}, "seebeck_mass_in_electron_masses": {"300 K": [0.05, 0.066, null, null], "600 K": [0.055, 0.068, null, null], "900 K": [0.061, 0.072, null, null]}, "highest_power_factor_over_relaxation_time_1e10_W_per_m_K2_s": {"300 K": 0.8, "600 K": 2.2, "900 K": 4.2}, "doping_at_that_power_factor_per_cm3": {"300 K": 1e+18, "600 K": 4e+18, "900 K": 1e+19}, "seebeck_coefficient_at_that_power_factor_microvolt_per_K": {"300 K": -132, "600 K": -128, "900 K": -119}, "gap_of_these_bands_eV": 0.48}, "ground_state": {"method": "r²SCAN+rVV10", "program": "dft", "energy_above_hull_meV_per_atom": 5, "magnetic_order": "none"}, "notes_on_the_results": {"notes": ["The bands are r²SCAN's, corrected by a fit to HSE06's own levels at 47 k-points. Near the edges the fit misses a point that is left out of it by about 10 meV, on average.", "The bands have a gap of 0.48 eV, against a gap of 0.12 eV in r²SCAN with spin–orbit coupling.", "Within 0.3 eV of their bottom, the conduction bands have minima at Γ (one valley).", "The undoped crystal's own electrons and holes change the coefficient by 10 μV/K or more up to 10¹⁸ per cm³ at 900 K, and the second set's often at heavier doping and lower temperature too. Those values hang on the gap, and on giving electrons and holes the same relaxation time.", "A null Seebeck coefficient at one doping is where the Fermi level would lie over 0.5 eV beyond the gap, which wasn't calculated.", "The remaining notes are on the crystal's structure and ground state.", "In r²SCAN+rVV10, a gap as narrow as this crystal's is often half the real one, or less."]}, "run_times": {"this_property": ["r²SCAN single point, 2 runs (8 atoms): 7 s (32 k-points) and 12 s (147 k-points) on 4 vCPUs (AMD EPYC).", "r²SCAN single point with band energies, 3 runs (8 atoms, 75 k-points): from 9 s (bands at 3 k-points) to 23 s (bands at 61 k-points) on 4 vCPUs (AMD EPYC), summing to 42 s.", "r²SCAN+SOC single point with band energies, 6 runs (8 atoms, 75 k-points): from 16 s (bands at 5 k-points) to 51 s (bands at 70 k-points) on 16 vCPUs (AMD EPYC), summing to 2.8 min.", "Gaussian-process model of a hybrid's correction to the bands, 4 runs: 1 to 2 s each on 4 vCPUs, summing to 6 s.", "HSE06+SOC single point with band energies, 3 runs (8 atoms, 16 k-points, light settings): from 5.2 min (bands at 12 k-points) to 7.7 min (bands at 18 k-points) on 16 vCPUs (AMD EPYC), summing to 18 min.", "BoltzTraP2, band interpolation and Boltzmann transport (8 atoms, 8 bands, 133 irreducible k-points): 5 s on 4 vCPUs (AMD EPYC).", "BoltzTraP2, band interpolation and search for valleys (8 atoms, 8 bands, 133 irreducible k-points): 6 s on 4 vCPUs (AMD EPYC).", "Together these used 5.7 vCPU-hours."]}}